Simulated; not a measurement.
{"formula": "La4MnOS6", "space_group": "P6_3mc", "property": "spontaneous polarisation and its reversal", "method": {"name": "r²SCAN, by the Berry phase along a path from a relaxed non-polar structure, at 0 K", "program": "The DFT code, with our own scripts for that structure, the path, the branch and the barrier", "known_error": "In our tests on 22 ferroelectric phases, the polarisation at 0 K was typically 28% from the one measured at finite temperature and usually too high, by half or more in all five with barriers under 5 meV per atom. At worst it was 6.6 times the measured one in SrBi₂Ta₂O₉ and 3.5 times in Sn₂P₂S₆, or 1.9 and 2.3 times other published values, which we took up only after seeing those misses. No measurement tests the barrier or the field."}, "notes": ["The polarisation by this route is the change from the reference, a non-polar structure halfway to the reversed crystal, on the one branch that the Berry phase follows over 7 points of a path from there to the crystal, which are interpolated and not relaxed. It is the charge that this route carries, and one that moves other atoms, or turns whole molecules, can give another size or the opposite sign.", "The reference was relaxed with its symmetry held, and is given with its own axes, origin and order of sites.", "The shifts of the crystal's sites run from the reference to the crystal, and are measured from the mean of the O atoms.", "The reference is the top of the path. Another route could be easier.", "The ideal field comes from the path's steepest slope of the energy against the polarisation, with the whole crystal turning over at once. Real crystals switch at far lower fields, by moving the walls between domains, if they don't break down first.", "The remaining notes are on the crystal's structure and ground state.", "r²SCAN can choose the wrong magnetic order, or give one to a crystal that really has none."], "caution": "Some of these results are doubtful; see the notes after them.", "structure": {"cell": {"a": 9.518, "c": 6.855}, "sites": [["La", "2b", "1/3", "2/3", 0], ["La", "6c", 0.1976, 0.8024, 0.4673], ["Mn", "2a", 0, 0, 0.28], ["O", "2b", "1/3", "2/3", 0.3459], ["S", "6c", 0.1231, 0.8769, 0.0681], ["S", "6c", 0.4694, 0.5306, 0.7454]], "relaxed_in": "r²SCAN", "starting_structure": "a measured one from the Crystallography Open Database"}, "values": {"spontaneous_polarisation_μC_per_cm2": null, "switching_barrier_upper_bound_meV_per_atom": 149, "polar_well_depth_upper_bound_meV_per_atom": 149, "ideal_switching_field_upper_bound_MV_per_cm": 108, "polarisation_by_this_route_μC_per_cm2": 16.4, "its_components_along_the_axes_μC_per_cm2": {"c": -16.4}, "quanta_between_branches_μC_per_cm2": {"c": 20.4}, "shifts_along_the_polarisation_Å": {"La1": -1.06, "La2": -0.83, "Mn": -1.26, "O": 0.0, "S1": -1.52, "S2": -1.02}, "reference_band_gap_eV": 1.16, "reference_energy_above_the_crystal_meV_per_atom": 149, "reference_structure": {"space_group": "P6_3/mmc", "cell": {"a": 9.508, "c": 6.76}, "sites": [["La", "2c", "1/3", "2/3", 0.25], ["La", "6h", 0.8034, 0.6068, 0.25], ["Mn", "2a", 0, 0, 0], ["O", "2d", "1/3", "2/3", 0.75], ["S", "6g", 0.5, 0, 0], ["S", "6h", 0.1238, 0.2476, 0.25]]}}, "ground_state": {"method": "r²SCAN", "program": "dft", "energy_above_hull_meV_per_atom": 15, "magnetic_order": "antiferromagnetic"}, "notes_on_the_results": {"notes": ["The polarisation is given as this route's and not as the crystal's, since the route carries so little charge for its barrier that a field is unlikely to drive it.", "The path has a gap at every point that was calculated.", "The remaining notes are on the crystal's structure and ground state.", "Without a U, the gap in r²SCAN of a compound with moments on an open d shell can be several times too narrow."]}, "run_times": {"this_property": ["r²SCAN relaxation (24 atoms, 36 k-points, spin-polarised, 7 steps): 2.5 min on 16 vCPUs (AMD EPYC).", "r²SCAN single point (24 atoms, 96 k-points, spin-polarised): 28 s on 16 vCPUs (AMD EPYC).", "r²SCAN single point with band energies, 2 runs (24 atoms, 96 k-points, spin-polarised): 27 s (bands at 11 k-points) and 85 s (bands at 50 k-points) on 16 vCPUs (AMD EPYC).", "r²SCAN single point with Berry-phase polarisation, 7 runs (24 atoms, 36 k-points, spin-polarised): 3.4 to 5.2 min each on 4 vCPUs (AMD EPYC), summing to 34 min.", "Together these used 3.6 vCPU-hours."]}}